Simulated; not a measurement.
{"property": "core-level binding energies and their shifts (XPS)", "surface": "bare amorphous Al₂O₃", "species": "HNMe2 (dimethylamine), adsorbed whole. Its N is bonded to 1 Al of the surface.", "structure_from": "r²SCAN+rVV10 in our DFT code relaxed it, after a search with a learned potential. It's the lowest structure found in which the adsorbate stays whole, and its reactions, which may lead lower, weren't searched for. In that functional it lies at -1.91 eV from the clean slab and the free adsorbate.", "series": ["Core levels after adsorption of HNMe2 on bare Al₂O₃, changing its form and face", "Core levels after adsorption of HNMe2 on amorphous Al₂O₃, changing how the surface is ended"], "slab": "The slab was cut from a glass that the learned potential PET-MAD-S 1.6 quenched from the melt, and that r²SCAN+rVV10 relaxed to zero stress. Its lower part is held, and carries three split water molecules. That potential placed the water, and annealed the slab, and r²SCAN+rVV10 then chose among several forms. Here its cell has 36 Al, 57 O, 13 H, 2 C and N in all, on 1.11 nm², which makes 0.90 of the added species per nm². This is one patch of 1.1 nm² of one glass, whose sites differ from each other and from other patches'.", "definition": "A binding energy is the energy that takes one electron out of that atom's core shell, with the other electrons relaxed and the nuclei held, as in the main line of an X-ray photoelectron spectrum (XPS). It counts from the clean face's vacuum level, with the substrate's own lines held where they are on the clean face, as spectra are aligned in practice. A measured spectrum counts from the sample's Fermi level, and so lies several eV lower, so it's the distances between the lines here, the substrate's included, that compare with one. A shift is this line less the other, so that a positive one is a higher binding energy. Its initial-state part is the change in the depth of the shell's Kohn–Sham level without a hole, and its final-state part is the rest, which is negative where the hole is better screened. Satellites, multiplets and vibrations are left out.", "method": "Plane-wave PAW DFT in VASP 6.6.1, in r²SCAN, HSE06 and PBEsol, all on that one structure, with a cutoff of 450 eV, real-space projectors, Gaussian smearing of 0.05 eV, the Γ point, and the Coulomb kernel cut off across the vacuum. The PAW files are Al_GW, O, H, C and N_GW. Each energy is the difference of two self-consistent total energies, with and without the hole (ΔSCF). The hole is spherical and has no spin, and the rest of the core is frozen. The runs have no spin. The electron leaves the slab. Our own classical correction turns the thin slab, with a hole in every cell, into a thick solid with one hole. It treats the hole as a charge in a layered dielectric (after Komsa and Pasquarello, Phys. Rev. Lett. 110, 095505, 2013), whose permittivity is the slab's own answer to a field in r²SCAN. With a hole the bands' fillings are held, with few or no empty bands, so VASP's warnings of too few bands and of their order are expected. The energy is minimised until a step gains under 3 meV, or for at most 16 steps (twice, if those still gain over 30), in PBEsol from the ground state's orbitals, and then in each other functional from the last one's. That aims at the state which grows out of the ground state, though where the hole pulls an empty level down, electrons can drift into it. Charges are Bader's, from critic2, and count the hole's own. They're only a rough guide to a shift, since a hole makes its atom's basin swell, and the border between two atoms of one element moves easily. So a species' gain of Bader electrons overstates what the hole draws from the slab, most of all where its atom is bonded to the surface. A bond here is a distance within about 0.4 Å of the sum of two covalent radii.", "scale": "The calculation gives only differences, so each functional is made to match one measured line of each element, which no shift depends on: N 1s at 405.52 eV in NH3 gas (as given by Jana and Herbert, 2023); C 1s at 290.84 eV in CH4 gas (as given by Wang and Chong, 2025); Al 2p3/2 at 72.7 eV from the Fermi level in aluminium (as given by Preobrajenski et al., 2021), with HSE06 made to match r²SCAN on AlCl3 gas instead; O 1s at 539.9 eV in H2O gas (as given by Ozaki et al., 2016). ", "known_errors": "Our lab check was on OH, water and small molecules on oxides, half of them on TiO₂. r²SCAN missed 14 measured shifts between two lines of one element in one sample by 0.30 eV on average, or 11% of their mean size (HSE06 by 0.31 eV and PBEsol by 0.29 eV), and by 1.1 at most, and had the right sign in 14 of the 14 of 0.2 eV or more. It missed 4 distances between lines of unlike elements by 0.34 eV on average, or 0.16% (HSE06 by 0.26 eV and PBEsol by 0.53 eV), and by 0.5 at most. That met our own marks. The scale of Al is set in a metallic crystal, and carries over to other materials less well. On such scales r²SCAN's binding energies of gases were off from measurements by -0.1 to +0.1 eV for Sn, -1.2 to -0.3 eV for Ti, -1.1 to -0.3 eV for Cr, +0.3 to +0.4 eV for Fe and +0.2 to +0.9 eV for Co (at most 0.3%), and no other element was tested. A distance between such a line and another element's has that error too, and shifts between like compounds should be surer. On the molecules by which we chose the PAW files, r²SCAN's shifts differed on average from those of all-electron PySCF, whose whole core relaxes, by 0.04 eV for N (1%; 8 molecules; 0.02 eV in the final-state part alone), 0.05 eV for C (1%; 10 molecules; 0.03 eV in the final-state part alone), 0.15 eV for Al (6%; 6 molecules; 0.09 eV in the final-state part alone) and 0.03 eV for O (2%; 8 molecules; 0.05 eV in the final-state part alone). In tests on a few insulators and semiconductors, a line moved by 0.03 eV on average and 0.16 at most with the holes twice as far apart, at the same coverage (21 holes, in PBEsol); by 0.03 eV on average and 0.10 at most with a thicker slab (9 holes, in PBEsol); by 0.01 eV on average and 0.08 at most with a finer k-mesh (15 holes, in PBEsol); by 0.03 eV on average and 0.13 at most with a cutoff of 600 eV and exact projectors (9 holes, in r²SCAN). Between our thin slabs of one compound, the distance of the substrate's own lines from each other varies by up to about 0.4 eV (0.7 in SrTiO₃). No shift of a surface species from a free molecule was checked against measurements, and such a one also has the error of the face's vacuum level. The lines are for this coverage, and include the field of the species in the other cells. In three PBEsol tests outside metals, a quarter of the coverage moved a line by 0.14 to 0.37 eV, or 14 to 27% of the species' change to the vacuum level. A line also depends on its structure: bonds 0.02 Å shorter moved one molecule's Hf 4f by 0.22 eV.", "substrate": {"about": "Its own lines are of a hole on one atom near the clean slab's middle, which is only 4 Å under its outermost atoms, moved by their initial-state shifts to the mean of that element's atoms there.", "binding_energy_eV": {"Al 2p3/2": {"r²SCAN": 80.01, "HSE06": 79.96, "PBEsol": 79.77}, "O 1s": {"r²SCAN": 536.87, "HSE06": 536.83, "PBEsol": 536.89}}, "standard_deviation_of_those_atoms'_levels_in_r²SCAN_eV": {"Al": 0.31, "O": 0.49}, "electronic_permittivity_in_the_slab's_middle_in_r²SCAN": 2.8, "change_of_the_vacuum_level_from_the_clean_face's_in_r²SCAN_eV": -1.35}, "lines": [{"line": "N 1s", "atom": "N1", "which_is": "N in HNMe2, bonded to H and 2 C, and to Al of the surface", "atoms_like_it_with_itself": 1, "bond_lengths_ang": {"H": [1.02], "C": [1.48, 1.48], "surface Al": [1.99]}, "height_over_the_clean_face's_outermost_heavy_atom_ang": 1.6, "binding_energy_eV": {"r²SCAN": 406.83, "HSE06": 406.89, "PBEsol": 406.86}, "shifts": [{"from": "free HNMe2's N bonded to H and 2 C", "eV": {"r²SCAN": 1.97, "HSE06": 2.01, "PBEsol": 1.89}, "initial-state_part_in_r²SCAN_eV": 3.03, "final-state_part_in_r²SCAN_eV": -1.06}], "in_r²SCAN": {"bader_charge_without_and_with_the_hole_e": [-1.27, -1.25], "species'_gain_of_bader_electrons_with_the_hole": 0.11, "correction_for_the_hole's_images_already_included_eV": 3.1}}, {"line": "C 1s", "atom": "C2", "which_is": "C in HNMe2, bonded to 3 H and N", "atoms_like_it_with_itself": 2, "bond_lengths_ang": {"H": [1.09, 1.09, 1.09], "N": [1.48]}, "height_over_the_clean_face's_outermost_heavy_atom_ang": 1.7, "binding_energy_eV": {"r²SCAN": 292.3, "HSE06": 292.35, "PBEsol": 292.2}, "shifts": [{"from": "free HNMe2's C bonded to 3 H and N", "eV": {"r²SCAN": 0.89, "HSE06": 0.93, "PBEsol": 0.79}, "initial-state_part_in_r²SCAN_eV": 1.86, "final-state_part_in_r²SCAN_eV": -0.97}], "in_r²SCAN": {"bader_charge_without_and_with_the_hole_e": [0.28, -0.78], "species'_gain_of_bader_electrons_with_the_hole": 0.1, "range_of_the_like_atoms'_initial-state_shifts_from_this_one_eV": [0.0, 0.07], "correction_for_the_hole's_images_already_included_eV": 3.1}}, {"line": "Al 2p3/2", "atom": "Al3", "which_is": "surface Al bonded to 3 O, and to N of the species", "atoms_like_it_with_itself": 1, "bond_lengths_ang": {"O": [1.7, 1.71, 1.8], "species N": [1.99]}, "height_over_the_clean_face's_outermost_heavy_atom_ang": -0.2, "binding_energy_eV": {"r²SCAN": 79.14, "HSE06": 79.11, "PBEsol": 79.0}, "shifts": [{"from": "the substrate's own line", "eV": {"r²SCAN": -0.87, "HSE06": -0.86, "PBEsol": -0.77}, "initial-state_part_in_r²SCAN_eV": -1.13, "final-state_part_in_r²SCAN_eV": 0.26}], "in_r²SCAN": {"bader_charge_without_and_with_the_hole_e": [2.46, 2.91], "correction_for_the_hole's_images_already_included_eV": 2.82}}], "agreement_of_the_functionals": {"shifts_whose_sign_they_agree_on": 3, "shifts_whose_sign_they_disagree_on": 0, "their_mean_span": "0.12 eV, or 10% of the shifts' mean size"}, "clean_face's_top_atoms'_binding_energies_in_r²SCAN_eV": ["Al bonded to 4 O, 1.8 Å deep: 80.06", "Al bonded to 5 O, 0.9 Å deep: 79.80", "Al bonded to 5 O, 2.2 Å deep: 80.39", "Al bonded to 3 O, 0.5 Å deep: 79.98"], "structure": {"about": "In Å, with z along the outward normal. The atoms with lines are numbered, and the rest of the species and the slab's nearest atoms follow.", "cell_ang": [[10.363, 0.0, 0.0], [-0.074, 10.699, 0.0], [0.0, 0.0, 24.0]], "atoms": ["N1 0.00 0.00 0.00", "C2 1.36 -0.55 0.14", "Al3 -0.51 0.74 -1.78", "C -0.29 1.03 1.02", "H -1.32 1.36 0.90", "H -0.14 0.63 2.03", "H 0.38 1.87 0.87", "H -0.68 -0.75 0.11", "H 1.50 -1.38 -0.56", "H 1.53 -0.91 1.16", "H 2.08 0.23 -0.09", "O -2.19 0.70 -1.61", "O 0.59 2.00 -2.10", "O 0.11 -0.54 -2.88", "O 2.34 -2.25 -2.82", "Al 1.78 -0.73 -3.32", "O 2.93 0.58 -2.80", "Al -3.23 -0.36 -2.55", "Al -1.08 -1.46 -3.81", "O -2.27 -1.87 -2.25", "Al 2.07 2.25 -2.93", "O -2.45 -0.30 -4.20", "O -0.51 1.23 -5.20"]}, "run_times": ["the ground state of a slab in VASP, in PBEsol and then r²SCAN and then HSE06, with its answer to a field (109 atoms): 605 s on 16 vCPUs (Intel Xeon).", "a core hole of a slab in VASP, in PBEsol and then r²SCAN and then HSE06, 3 runs (109 atoms): 307 to 477 s each on 16 vCPUs (AMD EPYC, Intel Xeon)."]}